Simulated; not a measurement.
{"material": "amorphous SiO₂/largely crystalline HfO₂ with an oxide layer of 75% Sr and 25% Y", "family": "dipole layers between amorphous silica and largely crystalline hafnia", "design": {"dopant": "Y", "codopant": "Sr", "share": 75}, "added_cations_1e14_per_cm2": {"Sr": 5.44, "Y": 1.81}, "method": "Learned potentials made this structure. NEP89 quenched the two films, and PET-MAD relaxed them, and then, with every mass set to 25 u, melted the middle of the stack at 5000 K, held it at 3200 K for 4.5 ps, cooled it to 1400 K in 9 ps and then to 100 K, and relaxed it. r²SCAN at 500 eV (PAW, Γ point, dipole correction) then relaxed it for up to 12 steps, towards 0.12 eV/Å. Atoms tagged 0 stayed where the potentials put them, and those tagged 2 moved as one body. The undoped stacks' and crystalline oxides' values were calculated beforehand in the DFT code, with the same PAW files. A threshold shift is the vacuum step of a blank, which is the same stack with a layer of HfO₂, less this stack's.", "check_against_measurements": "This method missed its check: for six elements, differences between mean shifts were 0.32 V off, where 0.25 was allowed and predicting no change gives 0.44. That supports a large change's direction, and not its size. The other quantities are unchecked. Measured with Sr alone, in other stacks: the most negative of five caps of unknown dose (Kirsch et al., Applied Physics Letters, 2008), whose shifts were 0.25 to 0.6 V in size (Sivasubramani et al., VLSI Symposium 2007). Measured with Y alone, in other stacks: −0.14 V for 0.1 nm of its oxide, and −0.22 V for 0.7 nm (Zheng et al., IEEE Transactions on Electron Devices, 2022).", "limits": "There is no silicon channel, gate metal or fixed charge, and the layer was put at the interface by hand. The potentials have no explicit long-range electrostatics. PET-MAD's energies favour large dipoles more than r²SCAN's do, so it probably exaggerates differences between layers. The slab's free faces can set its gap. The melt's height is fixed by an assumed volume for each oxide, which the added thickness mostly repeats.", "note": "This is one small glass. Its step scatters from glass to glass by 0.6 to 1.2 V, depending on the layer, so only the mean of many is a prediction. A state's shares are as the DFT code divides it among the atoms, and another division would give other shares.", "zero_of_the_shifts": "The blank only adds HfO₂ to HfO₂, which should shift nothing, yet its vacuum step lies 0.26 ± 0.05 V from that of the stack with no layer, for an unknown cause. So the zero of these shifts is unsure by about that much, and those from the blank were mostly more negative than the measured ones.", "threshold_shift_of_all_cells_V": {"mean": -1.021, "standard_error": 0.069, "cells": 126, "mean_from_the_stack_with_no_layer": -0.76}, "r2SCAN": {"vacuum_step_hafnia_less_silica_eV": -1.188, "slab_gap_eV": 3.844, "highest_filled_state_shares": {"O": 0.94, "Si": 0.04, "Hf": 0.0, "Sr": 0.02, "Y": 0.0}, "lowest_empty_state_shares": {"O": 0.55, "Si": 0.04, "Hf": 0.31, "Sr": 0.08, "Y": 0.02}, "threshold_shift_V": -0.362, "largest_force_left_eV_per_angstrom": 0.45, "dopants": {"Sr": {"effective_coordination_number": 5.16, "oxygen_bond_angstrom": 2.529, "share_of_its_oxygens_on_Si": 0.63, "share_of_its_oxygens_on_Hf": 0.48}, "Y": {"effective_coordination_number": 5.21, "oxygen_bond_angstrom": 2.28, "share_of_its_oxygens_on_Si": 0.45, "share_of_its_oxygens_on_Hf": 0.64}}, "Si_O_Si_bridges": 42, "oxygens_on_one_Si": 12, "O_O_bonds": 0}, "structure_from_the_learned_potentials": {"cell_angstrom": [10.5, 10.5, 29.0], "elements": "O O Si O O O O O O O Si O O O Si Si O O Si Si O O Si Si O O Si O Si Si O Si Si Si Si Si O Si Si O Si O Si O O O O O Si O O O O O O Si O O O O O O O Si O O Si O O O O O Hf O O Hf O O O O O Hf Hf Hf O Hf O O O O Hf O O O Hf O O Hf Hf O O O O O O O Hf O O O Hf Hf Hf O O O O O O O O Hf O O O Hf Hf Hf O Hf O Hf O O Hf O O O O Hf Hf Hf O O O Sr O O Sr O O O Sr Sr Y Sr O O O Y Sr", "tags": "01011101001011010000100101111100011100000000010100001111011111011111100021121221221111222221221111221121121221112112212122112112122221121122122111111111111111111", "positions_angstrom": [[8.918, 8.432, 8.29], [7.007, 8.055, 13.457], [9.775, 1.052, 7.056], [8.254, 0.028, 10.249], [0.571, 9.515, 10.2], [5.876, 0.55, 11.162], [4.837, 8.443, 7.888], [7.387, 5.151, 10.968], [6.283, 1.078, 8.504], [0.777, 1.049, 6.469], [6.121, 0.53, 12.79], [5.702, 6.305, 5.46], [2.238, 0.43, 11.696], [4.659, 6.865, 9.91], [7.134, 6.383, 6.332], [5.421, 8.276, 13.708], [3.78, 4.45, 5.205], [2.109, 9.531, 5.344], [1.842, 8.138, 6.185], [5.511, 2.351, 7.858], [7.649, 0.025, 13.069], [2.535, 3.349, 7.158], [4.111, 5.93, 5.855], [8.235, 3.896, 10.482], [6.579, 3.515, 7.635], [3.24, 5.51, 11.69], [1.49, 1.779, 11.067], [0.723, 5.771, 11.181], [2.113, 9.561, 10.791], [9.873, 0.204, 10.066], [4.159, 5.885, 7.479], [8.142, 3.76, 7.357], [2.794, 3.078, 8.727], [1.138, 1.851, 14.99], [1.89, 4.747, 10.984], [9.441, 3.82, 13.312], [8.94, 2.442, 6.757], [2.239, 0.499, 6.042], [9.228, 8.556, 6.699], [8.087, 7.658, 5.93], [5.133, 6.892, 8.322], [8.111, 5.044, 6.332], [3.501, 2.99, 5.894], [4.367, 2.756, 8.927], [4.866, 2.257, 6.384], [10.435, 1.318, 11.134], [2.849, 6.98, 5.536], [1.373, 2.459, 16.558], [3.508, 9.333, 8.217], [3.264, 0.193, 7.323], [6.653, 6.576, 7.874], [2.259, 8.384, 7.754], [2.57, 8.104, 11.464], [7.898, 3.796, 13.823], [2.645, 2.092, 14.465], [8.35, 9.062, 13.2], [0.204, 7.961, 6.242], [2.36, 4.455, 9.463], [7.315, 2.535, 10.491], [4.775, 7.286, 12.562], [5.08, 9.855, 13.365], [4.898, 7.959, 15.17], [8.663, 4.085, 8.868], [6.959, 1.004, 10.031], [3.342, 9.719, 9.749], [9.403, 3.667, 11.67], [3.824, 7.006, 11.289], [1.968, 1.908, 9.501], [10.064, 5.201, 13.931], [9.102, 10.183, 6.447], [2.8, 1.732, 5.111], [9.939, 0.973, 8.676], [10.293, 8.066, 23.462], [5.12, 4.358, 15.24], [10.417, 4.991, 18.248], [6.792, 2.818, 23.464], [1.552, 5.211, 20.301], [1.545, 4.112, 23.836], [3.292, 1.343, 22.075], [5.005, 8.066, 19.259], [10.291, 9.318, 21.878], [3.292, 2.817, 23.462], [4.966, 1.067, 18.271], [10.351, 9.039, 19.721], [1.596, 8.251, 15.434], [8.751, 6.154, 18.169], [8.543, 1.673, 23.889], [3.292, 6.594, 22.077], [6.794, 6.593, 22.076], [8.541, 9.362, 23.836], [8.543, 5.481, 22.364], [9.524, 7.416, 16.798], [10.293, 6.596, 22.073], [1.541, 1.671, 23.887], [10.498, 9.078, 16.066], [8.574, 10.45, 20.168], [5.02, 10.484, 20.23], [10.275, 3.777, 19.835], [3.293, 8.067, 23.464], [5.042, 1.671, 23.888], [1.514, 0.013, 20.213], [10.192, 2.077, 18.545], [10.292, 1.344, 22.076], [0.126, 10.002, 17.966], [6.793, 5.658, 18.329], [5.043, 6.921, 23.888], [1.545, 1.283, 18.612], [6.792, 9.317, 21.88], [10.292, 4.068, 21.882], [1.576, 8.037, 19.564], [6.757, 9.085, 19.749], [8.249, 1.404, 18.575], [6.794, 8.066, 23.463], [6.728, 10.345, 18.231], [3.455, 2.175, 18.902], [5.038, 4.112, 23.837], [8.539, 4.113, 23.838], [8.186, 1.703, 16.653], [6.793, 1.344, 22.077], [4.94, 4.919, 20.24], [8.545, 6.921, 23.889], [5.042, 0.231, 22.364], [8.536, 7.993, 19.338], [2.088, 4.877, 15.279], [3.292, 4.067, 21.878], [3.089, 4.091, 19.712], [6.804, 4.228, 19.748], [1.541, 0.232, 22.361], [3.404, 4.537, 17.737], [5.042, 5.482, 22.364], [5.042, 9.361, 23.837], [8.541, 0.232, 22.363], [6.792, 4.066, 21.88], [10.41, 2.728, 14.249], [3.278, 9.072, 19.747], [1.54, 9.362, 23.834], [0.803, 0.305, 15.161], [8.605, 5.332, 20.199], [3.292, 9.316, 21.879], [10.292, 2.817, 23.464], [3.43, 3.556, 15.909], [1.542, 5.482, 22.364], [1.541, 6.921, 23.889], [6.333, 2.538, 18.663], [1.495, 2.733, 20.037], [5.716, 4.12, 12.498], [3.231, 10.229, 18.047], [9.204, 8.438, 12.042], [4.778, 6.47, 17.234], [1.807, 3.243, 11.719], [8.395, 2.884, 19.973], [5.873, 1.909, 13.538], [9.261, 7.045, 10.12], [8.207, 6.433, 14.814], [0.11, 4.346, 16.179], [3.335, 10.158, 15.316], [8.47, 4.866, 16.51], [9.121, 8.914, 14.614], [4.759, 1.723, 16.389], [6.792, 2.812, 15.539], [1.506, 6.602, 13.645]]}, "structure_after_r2SCAN": {"cell_angstrom": [10.5, 10.5, 29.0], "elements": "O O Si O O O O O O O Si O O O Si Si O O Si Si O O Si Si O O Si O Si Si O Si Si Si Si Si O Si Si O Si O Si O O O O O Si O O O O O O Si O O O O O O O Si O O Si O O O O O Hf O O Hf O O O O O Hf Hf Hf O Hf O O O O Hf O O O Hf O O Hf Hf O O O O O O O Hf O O O Hf Hf Hf O O O O O O O O Hf O O O Hf Hf Hf O Hf O Hf O O Hf O O O O Hf Hf Hf O O O Sr O O Sr O O O Sr Sr Y Sr O O O Y Sr", "tags": "01011101001011010000100101111100011100000000010100001111011111011111100021121221221111222221221111221121121221112112212122112112122221121122122111111111111111111", "positions_angstrom": [[8.918, 8.432, 8.29], [7.071, 8.208, 12.684], [9.775, 1.052, 7.056], [8.183, 0.144, 10.171], [0.697, 9.619, 9.992], [5.792, 0.563, 11.115], [4.837, 8.443, 7.888], [7.221, 5.243, 10.804], [6.283, 1.078, 8.504], [0.777, 1.049, 6.469], [6.033, 0.612, 12.737], [5.702, 6.305, 5.46], [2.239, 0.459, 11.698], [4.621, 6.845, 9.888], [7.134, 6.383, 6.332], [5.584, 8.29, 13.401], [3.78, 4.45, 5.205], [2.109, 9.531, 5.344], [1.842, 8.138, 6.185], [5.511, 2.351, 7.858], [7.593, 0.217, 13.031], [2.535, 3.349, 7.158], [4.111, 5.93, 5.855], [8.067, 3.959, 10.399], [6.579, 3.515, 7.635], [3.073, 5.57, 11.624], [1.427, 1.797, 11.049], [0.573, 5.796, 11.0], [2.138, 9.63, 10.712], [9.834, 0.145, 10.079], [4.159, 5.885, 7.479], [8.142, 3.76, 7.357], [2.794, 3.078, 8.727], [0.585, 1.977, 14.83], [1.761, 4.777, 10.882], [9.069, 3.979, 13.139], [8.94, 2.442, 6.757], [2.239, 0.499, 6.042], [9.228, 8.556, 6.699], [8.087, 7.658, 5.93], [5.133, 6.892, 8.322], [8.111, 5.044, 6.332], [3.501, 2.99, 5.894], [4.367, 2.756, 8.927], [4.866, 2.257, 6.384], [10.398, 1.29, 11.141], [2.849, 6.98, 5.536], [0.888, 2.637, 16.336], [3.508, 9.333, 8.217], [3.264, 0.193, 7.323], [6.653, 6.576, 7.874], [2.259, 8.384, 7.754], [2.508, 8.153, 11.398], [7.5, 3.997, 13.532], [2.043, 2.218, 14.162], [8.366, 9.287, 12.836], [0.204, 7.961, 6.242], [2.349, 4.474, 9.412], [7.103, 2.631, 10.459], [4.684, 7.288, 12.478], [5.072, 9.847, 13.291], [5.564, 7.735, 14.886], [8.663, 4.085, 8.868], [6.887, 1.065, 10.024], [3.432, 9.744, 9.749], [9.225, 3.709, 11.544], [3.726, 7.027, 11.222], [1.974, 1.909, 9.504], [9.687, 5.397, 13.654], [9.102, 10.183, 6.447], [2.8, 1.732, 5.111], [9.939, 0.973, 8.676], [9.718, 8.034, 23.044], [4.693, 4.415, 14.952], [9.861, 4.933, 17.934], [6.217, 2.786, 23.046], [0.99, 5.201, 19.895], [0.97, 4.08, 23.418], [2.718, 1.311, 21.656], [4.45, 8.068, 18.806], [9.716, 9.286, 21.46], [2.718, 2.785, 23.044], [4.4, 1.076, 17.841], [9.827, 9.025, 19.323], [1.497, 8.412, 15.093], [8.251, 6.134, 17.82], [7.968, 1.641, 23.47], [2.718, 6.562, 21.658], [6.219, 6.561, 21.658], [7.966, 9.33, 23.418], [7.968, 5.449, 21.945], [9.411, 7.216, 16.41], [9.718, 6.564, 21.654], [0.966, 1.639, 23.468], [10.304, 9.014, 15.765], [7.985, 10.403, 19.76], [4.47, 10.46, 19.812], [9.708, 3.682, 19.455], [2.718, 8.035, 23.045], [4.467, 1.639, 23.47], [0.96, -0.012, 19.817], [9.643, 1.949, 18.247], [9.717, 1.312, 21.658], [-0.361, 9.957, 17.58], [6.279, 5.644, 17.889], [4.468, 6.889, 23.47], [1.044, 1.287, 18.227], [6.217, 9.285, 21.462], [9.717, 4.036, 21.464], [1.034, 8.023, 19.133], [6.191, 9.081, 19.325], [7.689, 1.365, 18.173], [6.219, 8.034, 23.045], [6.153, 10.345, 17.817], [2.968, 2.205, 18.569], [4.463, 4.08, 23.419], [7.964, 4.081, 23.42], [7.703, 1.643, 16.269], [6.218, 1.312, 21.658], [4.394, 4.927, 19.83], [7.97, 6.889, 23.47], [4.468, 0.199, 21.945], [8.006, 7.994, 18.834], [1.761, 5.042, 14.88], [2.717, 4.035, 21.46], [2.54, 4.113, 19.313], [6.23, 4.216, 19.314], [0.966, 0.199, 21.943], [2.893, 4.596, 17.35], [4.467, 5.449, 21.946], [4.467, 9.329, 23.418], [7.966, 0.2, 21.945], [6.217, 4.034, 21.462], [9.902, 2.912, 14.141], [2.732, 9.064, 19.329], [0.966, 9.33, 23.416], [0.315, 0.411, 14.972], [8.026, 5.316, 19.782], [2.718, 9.284, 21.461], [9.718, 2.785, 23.046], [3.002, 3.612, 15.557], [0.967, 5.45, 21.946], [0.966, 6.889, 23.47], [5.8, 2.583, 18.122], [0.967, 2.727, 19.638], [5.424, 4.117, 12.22], [2.666, 10.269, 17.664], [9.385, 9.073, 11.63], [4.334, 6.509, 16.73], [1.68, 3.3, 11.64], [7.8, 2.862, 19.562], [5.595, 1.971, 13.417], [9.022, 7.069, 10.112], [7.762, 6.569, 14.531], [-0.174, 4.717, 15.86], [2.924, 10.493, 14.613], [8.011, 4.852, 16.13], [9.022, 8.776, 14.225], [4.1, 1.741, 16.0], [6.526, 3.108, 15.377], [1.157, 6.759, 13.3]]}, "run_times": ["melt and quench of 2 cells with the learned potential PET-MAD, 64 runs (161 atoms): 2,506 to 7,075 s each on 4 vCPUs (AMD EPYC, Intel Xeon).", "r²SCAN relaxation, 128 runs (161 atoms): 135 to 1,122 s each on 16 vCPUs (AMD EPYC, Intel Xeon).", "HSE06 single point, 4 runs (161 atoms): 545 to 1,214 s each on 16 vCPUs (AMD EPYC, Intel Xeon)."]}